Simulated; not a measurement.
{"formula": "Y4Co4Ga", "space_group": "C2/m", "property": "magnetic ground state among collinear orders", "method": {"name": "r²SCAN", "program": "dft", "known_error": "On metals of V to Ni other than oxides and halides in our tests, it told rightly whether a magnet has a net moment or is an antiferromagnet in 82 of 96, made strong magnets' net moments 14% too large on average, and gave moments to 13 of 22 that have no magnetic order. Its competing phases and elements may have used one too. Put on one zero, their energies agreed within 0.13 meV per atom in nine of ten, but about one magnetic run in fifty ended in another state."}, "notes": ["The moments are spins alone, and a site's is that within a sphere whose radius is about 0.4 of its atom's shortest bond.", "A label such as Y1 counts that element's sites, in the structure's order.", "The polarisation is averaged over about 0.1 eV.", "Moments that are too large can reverse the polarisation's sign, as they do in iron.", "r²SCAN puts the magnetic metals Cr, Fe and Co too low in energy beside many of their compounds, so one that has been made can seem unstable, most of all where that element is among its competing phases.", "In our tests r²SCAN made most magnetic metals' net moments too large, a few by over half. A weak moment can be several times too large, and even a large one may not be real."], "caution": "Some of these results are doubtful; see the notes after them.", "values": {"magnetic_order": "ferromagnetic", "kind_of_order_is_decided_in_this_method": false, "net_moment_μB_per_formula_unit": 3.35, "magnetisation_T": 0.22, "site_moments_μB": {"Y1": -0.16, "Y2": -0.16, "Co1": 1.33, "Co2": 1.39}, "spin_polarisation_at_fermi_level_percent": 3, "list_of_orders": [{"order": "parallel spins", "energy_meV_per_magnetic_atom": 0}, {"order": "spins opposed in none of the Co1–Co1 pairs at 2.25 Å, none of the Co2–Co2 pairs at 2.53 Å, none of the Co1–Co1 pairs at 4.23 Å and all of the Co2–Co2 pairs at 4.82 Å", "energy_meV_per_magnetic_atom": 1.8}, {"order": "spins opposed in none of the Co1–Co1 pairs at 2.25 Å, none of the Co2–Co2 pairs at 2.53 Å, all of the Co1–Co1 pairs at 4.23 Å and half of the Co2–Co2 pairs at 4.82 Å", "energy_meV_per_magnetic_atom": 4.6}, {"order": "spins opposed in all of the Co1–Co1 pairs at 2.25 Å, none of the Co2–Co2 pairs at 2.53 Å, none of the Co1–Co1 pairs at 4.23 Å and none of the Co2–Co2 pairs at 4.82 Å", "energy_meV_per_magnetic_atom": 48}]}, "structure": {"cell": {"a": 10.228, "b": 4.234, "c": 8.598, "beta": 108.3}, "sites": [["Y", "4i", 0.112, 0, 0.3807], ["Y", "4i", 0.2319, 0, 0.8366], ["Co", "4i", 0.4211, 0, 0.3746], ["Co", "4i", 0.4689, 0, 0.131], ["Ga", "2a", 0, 0, 0]], "relaxed_in": "r²SCAN", "starting_structure": "a calculated one from the Materials Project"}, "ground_state": {"method": "r²SCAN", "program": "dft", "energy_above_hull_meV_per_atom": 56}, "notes_on_the_results": {"notes": ["By their coarse meshes of k-points, the list's energies can be several meV off.", "The magnetic order is undecided, since the lowest states are too close to rank with confidence. One of them has opposed spins and no net moment, and the values are for another.", "No state is clearly lower than this one, of those found from 27 collinear starts. The list's distances and energies, per Co, are from rougher runs with fewer k-points, on the structure relaxed from parallel spins. With the two compared states relaxed and with the full k-points, the best other state lies 0.1 meV per Co lower. That is so slight that parallel spins are shown by convention. The list leaves out further states, from +19.5 up."]}}